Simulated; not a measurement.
{"material": "amorphous SiO₂/largely crystalline HfO₂ with an oxide layer of 50% La and 50% Pa", "family": "dipole layers between amorphous silica and largely crystalline hafnia", "design": {"dopant": "La", "codopant": "Pa", "share": 50}, "added_cations_1e14_per_cm2": {"La": 3.63, "Pa": 3.63}, "method": "Learned potentials made this structure. NEP89 quenched the two films, and PET-MAD relaxed them, and then, with every mass set to 25 u, melted the middle of the stack at 5000 K, held it at 3200 K for 4.5 ps, cooled it to 1400 K in 9 ps and then to 100 K, and relaxed it. r²SCAN at 500 eV (PAW, Γ point, dipole correction) then relaxed it for up to 12 steps, towards 0.12 eV/Å. Atoms tagged 0 stayed where the potentials put them, and those tagged 2 moved as one body. The undoped stacks' and crystalline oxides' values were calculated beforehand in the DFT code, with the same PAW files. A threshold shift is the vacuum step of a blank, which is the same stack with a layer of HfO₂, less this stack's.", "check_against_measurements": "This method missed its check: for six elements, differences between mean shifts were 0.32 V off, where 0.25 was allowed and predicting no change gives 0.44. That supports a large change's direction, and not its size. The other quantities are unchecked. No measured shift was compared for Pa.", "limits": "There is no silicon channel, gate metal or fixed charge, and the layer was put at the interface by hand. The potentials have no explicit long-range electrostatics. PET-MAD's energies favour large dipoles more than r²SCAN's do, so it probably exaggerates differences between layers. The slab's free faces can set its gap. The melt's height is fixed by an assumed volume for each oxide, which the added thickness mostly repeats.", "note": "This is one small glass. Its step scatters from glass to glass by 0.6 to 1.2 V, depending on the layer, so only the mean of many is a prediction. A state's shares are as the DFT code divides it among the atoms, and another division would give other shares.", "zero_of_the_shifts": "The blank only adds HfO₂ to HfO₂, which should shift nothing, yet its vacuum step lies 0.26 ± 0.05 V from that of the stack with no layer, for an unknown cause. So the zero of these shifts is unsure by about that much, and those from the blank were mostly more negative than the measured ones.", "threshold_shift_of_all_cells_V": {"mean": -0.387, "standard_error": 0.07, "cells": 128, "mean_from_the_stack_with_no_layer": -0.122}, "r2SCAN": {"vacuum_step_hafnia_less_silica_eV": -1.503, "slab_gap_eV": 2.976, "highest_filled_state_shares": {"O": 0.93, "Si": 0.02, "Hf": 0.04, "La": 0.01, "Pa": 0.0}, "lowest_empty_state_shares": {"O": 0.13, "Si": 0.0, "Hf": 0.0, "La": 0.0, "Pa": 0.86}, "threshold_shift_V": -0.274, "largest_force_left_eV_per_angstrom": 0.583, "dopants": {"La": {"effective_coordination_number": 6.1, "oxygen_bond_angstrom": 2.463, "share_of_its_oxygens_on_Si": 0.6, "share_of_its_oxygens_on_Hf": 0.45}, "Pa": {"effective_coordination_number": 5.35, "oxygen_bond_angstrom": 2.168, "share_of_its_oxygens_on_Si": 0.25, "share_of_its_oxygens_on_Hf": 0.5}}, "Si_O_Si_bridges": 39, "oxygens_on_one_Si": 18, "O_O_bonds": 0}, "structure_from_the_learned_potentials": {"cell_angstrom": [10.5, 10.5, 30.0], "elements": "O O Si O Si Si Si O O O O Si O O O O O O O Si O Si O Si O Si Si O O Si O Si O O O O O Si O O Si O Si Si O O Si O O O O Si Si O O O Si O Si O O O O O O O O Si O Si Si O O O O O Hf O O Hf Hf Hf O O Hf O O O O O Hf O O Hf Hf Hf Hf O O O O O Hf O Hf O O O Hf O O O O O O O Hf Hf Hf Hf Hf O Hf Hf O O O O O O Hf O O Hf O O O Hf O O Hf O O O La O O La Pa Pa O O O O O O O O O O La O O Pa O O La Pa", "tags": "101011100100100101101010100100100100001110111010000001001110011101100010112121111111211222211212121111211221211222221111112121111111211112211111111111111111111111111111", "positions_angstrom": [[3.314, 1.451, 9.99], [4.858, 1.587, 7.585], [4.907, 6.771, 9.51], [4.294, 5.002, 6.663], [10.217, 2.334, 11.663], [2.683, 2.298, 11.235], [1.203, 7.83, 16.105], [9.667, 4.363, 6.068], [8.791, 8.791, 8.211], [1.2, 1.642, 11.637], [9.619, 6.216, 7.731], [8.195, 3.984, 6.689], [3.901, 5.96, 10.536], [8.882, 0.385, 5.116], [7.023, 5.058, 6.332], [9.812, 3.058, 10.289], [2.601, 3.229, 5.852], [2.65, 0.05, 13.931], [7.408, 2.051, 10.241], [2.325, 1.642, 5.953], [8.142, 10.212, 15.878], [7.65, 1.052, 5.962], [2.793, 7.418, 16.05], [9.894, 7.629, 8.468], [4.751, 9.736, 11.694], [5.708, 5.776, 6.92], [1.197, 8.036, 6.192], [9.737, 7.561, 12.651], [0.794, 8.129, 7.789], [0.125, 5.529, 6.637], [5.826, 7.739, 10.417], [8.999, 10.402, 8.217], [2.305, 1.253, 7.556], [3.034, 5.021, 13.062], [0.942, 1.291, 5.21], [7.701, 0.554, 7.514], [5.988, 5.991, 8.508], [3.509, 1.893, 8.462], [7.185, 9.979, 10.839], [1.366, 8.813, 11.716], [2.747, 5.315, 11.5], [0.524, 9.231, 5.339], [6.124, 8.932, 11.485], [9.782, 5.548, 16.893], [10.194, 1.284, 16.23], [8.339, 3.732, 8.285], [8.624, 1.082, 16.63], [3.242, 3.494, 8.472], [4.696, 9.592, 7.028], [5.389, 7.23, 6.259], [7.774, 2.646, 5.91], [4.857, 0.524, 6.327], [4.173, 8.086, 6.936], [7.668, 4.47, 10.983], [3.883, 7.493, 8.43], [3.593, 0.827, 5.344], [8.247, 3.464, 9.895], [3.755, 2.147, 12.396], [0.368, 7.545, 11.498], [1.544, 5.079, 7.297], [6.196, 0.616, 5.429], [9.112, 1.087, 12.04], [9.895, 5.716, 18.502], [10.136, 7.485, 10.052], [0.556, 6.672, 5.571], [9.335, 0.359, 9.693], [9.966, 3.218, 12.961], [10.387, 0.167, 5.696], [2.803, 8.039, 6.076], [2.924, 4.26, 7.067], [8.163, 0.709, 10.737], [10.269, 0.291, 7.307], [5.098, 2.815, 21.651], [8.541, 1.111, 22.105], [6.129, 4.544, 23.06], [10.234, 4.074, 16.372], [1.854, 6.29, 24.037], [5.092, 6.298, 21.548], [8.373, 1.002, 18.25], [1.71, 6.223, 20.323], [3.117, 8.21, 18.057], [3.138, 9.143, 12.629], [1.549, 2.494, 14.562], [8.498, 8.022, 22.1], [9.539, 1.041, 23.814], [10.025, 2.758, 19.502], [2.058, 2.842, 18.452], [6.127, 1.043, 23.067], [8.325, 2.791, 24.161], [3.184, 8.042, 23.998], [7.017, 6.296, 22.442], [0.648, 8.796, 14.944], [2.454, 10.04, 18.854], [1.854, 9.787, 24.04], [4.116, 8.05, 22.124], [7.018, 2.792, 22.442], [1.226, 2.691, 16.557], [8.323, 6.286, 24.157], [2.526, 6.203, 18.481], [0.506, 4.655, 20.733], [7.752, 6.332, 20.343], [0.349, 7.717, 20.578], [9.541, 4.542, 23.802], [0.672, 1.001, 20.903], [6.791, 2.511, 18.309], [3.18, 1.039, 23.988], [0.103, 2.784, 23.098], [2.95, 1.498, 16.541], [7.018, 9.793, 22.445], [8.505, 4.469, 22.016], [2.624, 6.277, 22.171], [8.323, 9.787, 24.167], [0.102, 6.289, 23.101], [0.101, 9.787, 23.11], [6.127, 8.043, 23.068], [0.814, 4.537, 24.874], [4.129, 4.534, 22.144], [4.128, 1.063, 22.134], [3.76, 1.032, 18.343], [8.989, 4.463, 19.971], [1.51, 2.809, 20.421], [8.982, 5.359, 13.925], [9.54, 8.042, 23.81], [8.841, 8.214, 20.029], [3.182, 4.543, 23.986], [2.971, 8.015, 20.28], [3.128, 4.47, 20.251], [2.565, 9.781, 22.16], [4.031, 9.71, 16.962], [7.528, 2.619, 20.305], [3.46, 4.457, 18.067], [5.046, 9.796, 21.601], [0.814, 1.042, 24.884], [9.168, 0.99, 20.149], [3.295, 1.416, 20.298], [6.49, 5.814, 13.6], [5.755, 0.622, 18.231], [1.853, 2.788, 24.035], [0.813, 8.036, 24.882], [7.699, 9.83, 20.531], [1.374, 9.583, 20.437], [5.07, 5.358, 17.193], [10.047, 9.79, 19.515], [2.587, 2.857, 22.213], [7.381, 3.792, 13.202], [6.326, 7.678, 15.705], [4.814, 2.93, 18.314], [4.408, 5.946, 14.814], [8.027, 7.149, 14.072], [6.07, 9.674, 16.55], [2.577, 4.281, 16.25], [7.549, 2.289, 16.377], [3.82, 7.622, 13.424], [2.321, 3.846, 10.919], [5.194, 7.872, 18.31], [5.448, 0.396, 14.932], [6.873, 8.44, 12.837], [1.328, 6.178, 11.594], [0.299, 6.446, 15.935], [8.313, 6.022, 16.366], [0.344, 0.276, 14.074], [5.185, 3.406, 14.525], [7.535, 4.397, 18.449], [6.721, 6.489, 17.918], [7.911, 8.167, 18.228], [1.083, 8.351, 17.606], [0.789, 4.805, 14.026], [3.886, 1.84, 14.527]]}, "structure_after_r2SCAN": {"cell_angstrom": [10.5, 10.5, 30.0], "elements": "O O Si O Si Si Si O O O O Si O O O O O O O Si O Si O Si O Si Si O O Si O Si O O O O O Si O O Si O Si Si O O Si O O O O Si Si O O O Si O Si O O O O O O O O Si O Si Si O O O O O Hf O O Hf Hf Hf O O Hf O O O O O Hf O O Hf Hf Hf Hf O O O O O Hf O Hf O O O Hf O O O O O O O Hf Hf Hf Hf Hf O Hf Hf O O O O O O Hf O O Hf O O O Hf O O Hf O O O La O O La Pa Pa O O O O O O O O O O La O O Pa O O La Pa", "tags": "101011100100100101101010100100100100001110111010000001001110011101100010112121111111211222211212121111211221211222221111112121111111211112211111111111111111111111111111", "positions_angstrom": [[3.371, 1.404, 9.978], [4.858, 1.587, 7.585], [4.974, 6.849, 9.484], [4.294, 5.002, 6.663], [10.307, 2.389, 11.667], [2.783, 2.315, 11.192], [1.85, 8.501, 15.765], [9.667, 4.363, 6.068], [8.791, 8.791, 8.211], [1.298, 1.669, 11.664], [9.619, 6.216, 7.731], [8.195, 3.984, 6.689], [4.117, 5.937, 10.52], [8.882, 0.385, 5.116], [7.023, 5.058, 6.332], [9.917, 3.111, 10.287], [2.601, 3.229, 5.852], [2.962, 0.505, 14.008], [7.447, 2.234, 10.259], [2.325, 1.642, 5.953], [8.834, 11.143, 15.834], [7.65, 1.052, 5.962], [3.459, 8.182, 15.904], [9.894, 7.629, 8.468], [4.672, 9.43, 12.178], [5.708, 5.776, 6.92], [1.197, 8.036, 6.192], [10.181, 7.422, 12.706], [0.794, 8.129, 7.789], [0.125, 5.529, 6.637], [5.838, 7.944, 10.306], [8.999, 10.402, 8.217], [2.305, 1.253, 7.556], [3.257, 4.96, 12.931], [0.942, 1.291, 5.21], [7.701, 0.554, 7.514], [5.988, 5.991, 8.508], [3.509, 1.893, 8.462], [6.884, 10.341, 10.975], [1.497, 8.872, 11.41], [2.926, 5.277, 11.391], [0.524, 9.231, 5.339], [6.097, 9.008, 11.529], [10.402, 6.341, 16.811], [10.787, 2.131, 16.494], [8.339, 3.732, 8.285], [9.188, 1.959, 16.713], [3.242, 3.494, 8.472], [4.696, 9.592, 7.028], [5.389, 7.23, 6.259], [7.774, 2.646, 5.91], [4.857, 0.524, 6.327], [4.173, 8.086, 6.936], [7.894, 4.616, 11.032], [3.883, 7.493, 8.43], [3.593, 0.827, 5.344], [8.352, 3.577, 9.912], [3.898, 2.256, 12.306], [0.579, 7.542, 11.351], [1.544, 5.079, 7.297], [6.196, 0.616, 5.429], [9.123, 1.231, 12.036], [10.465, 6.578, 18.411], [10.118, 7.459, 10.053], [0.556, 6.672, 5.571], [9.211, 0.332, 9.732], [10.215, 3.245, 13.031], [10.387, 0.167, 5.696], [2.803, 8.039, 6.076], [2.924, 4.26, 7.067], [8.095, 0.853, 10.775], [10.269, 0.291, 7.307], [5.695, 3.711, 21.617], [9.134, 2.003, 22.079], [6.735, 5.443, 23.023], [10.797, 4.842, 16.347], [2.46, 7.189, 24.0], [5.706, 7.198, 21.512], [8.866, 1.843, 18.301], [2.343, 7.144, 20.298], [3.636, 9.098, 17.836], [2.81, 9.177, 12.885], [1.983, 3.041, 14.629], [9.119, 8.896, 22.047], [10.146, 1.94, 23.778], [10.608, 3.642, 19.493], [2.668, 3.671, 18.485], [6.734, 1.942, 23.03], [8.932, 3.69, 24.125], [3.79, 8.941, 23.962], [7.623, 7.195, 22.405], [1.274, 9.293, 14.454], [2.972, 10.877, 18.703], [2.461, 10.686, 24.004], [4.717, 8.956, 22.086], [7.624, 3.691, 22.406], [1.826, 3.522, 16.59], [8.93, 7.185, 24.12], [3.064, 7.12, 18.414], [1.109, 5.576, 20.667], [8.342, 7.22, 20.258], [0.975, 8.624, 20.48], [10.147, 5.441, 23.765], [1.26, 1.892, 20.898], [7.331, 3.371, 18.326], [3.786, 1.938, 23.951], [0.709, 3.682, 23.062], [3.562, 2.401, 16.517], [7.624, 10.692, 22.408], [9.113, 5.378, 21.976], [3.247, 7.182, 22.147], [8.929, 10.686, 24.131], [0.708, 7.188, 23.064], [0.708, 10.686, 23.073], [6.733, 8.942, 23.032], [1.421, 5.436, 24.838], [4.743, 5.436, 22.125], [4.734, 1.954, 22.105], [4.334, 1.88, 18.286], [9.587, 5.361, 19.925], [2.079, 3.7, 20.418], [9.145, 5.484, 14.046], [10.146, 8.941, 23.774], [9.447, 9.109, 19.961], [3.788, 5.442, 23.95], [3.596, 8.928, 20.217], [3.742, 5.395, 20.221], [3.181, 10.656, 22.134], [4.578, 10.622, 16.784], [8.111, 3.51, 20.289], [4.041, 5.332, 18.1], [5.667, 10.691, 21.564], [1.42, 1.941, 24.847], [9.773, 1.872, 20.139], [3.861, 2.17, 20.277], [6.735, 6.102, 13.78], [6.31, 1.469, 18.098], [2.46, 3.688, 23.998], [1.419, 8.935, 24.845], [8.309, 10.707, 20.499], [2.019, 10.51, 20.383], [5.639, 6.183, 17.182], [10.66, 10.688, 19.467], [3.2, 3.756, 22.173], [7.601, 3.963, 13.283], [7.026, 8.446, 15.648], [5.374, 3.777, 18.369], [4.552, 6.19, 14.678], [8.313, 7.37, 14.043], [6.65, 10.419, 16.49], [3.119, 5.119, 16.318], [8.125, 3.156, 16.393], [2.959, 7.381, 13.46], [2.406, 3.842, 10.812], [5.758, 8.77, 18.03], [6.141, 0.953, 14.793], [7.172, 8.428, 12.622], [1.528, 6.172, 11.37], [0.916, 7.144, 15.784], [8.924, 6.82, 16.289], [0.667, 1.057, 14.386], [5.462, 3.748, 14.382], [8.104, 5.249, 18.409], [7.31, 7.294, 17.852], [8.467, 8.988, 18.165], [1.666, 9.353, 17.11], [0.961, 5.264, 13.784], [4.25, 2.109, 14.42]]}, "run_times": ["melt and quench of 2 cells with the learned potential PET-MAD, 64 runs (168 atoms): 1,933 to 6,230 s each on 4 vCPUs (AMD EPYC, Intel Xeon).", "r²SCAN relaxation, 128 runs (168 atoms): 371 to 2,107 s each on 16 vCPUs (AMD EPYC, Intel Xeon).", "HSE06 single point, 4 runs (168 atoms): 621 to 896 s each on 16 vCPUs (AMD EPYC, Intel Xeon)."]}